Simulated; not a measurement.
{"material": "amorphous Si₅₆H₄₄ at 1.948 g/cm³", "family": "covalent amorphous films", "design": {"base": "Si", "second": "H", "second_percent": 44, "third": null, "third_percent": 0, "fourth": null, "fourth_percent": 0, "packing": 94}, "nominal_atomic_percent": {"H": 44.0, "Si": 56.0}, "method": "One cell of this glass, which learned potentials quenched from the melt and DFT then relaxed. One cell's values scatter about the glass's. Springs hindered gas molecules from forming while it was hot, and where there is Si they also hinder any O from bonding to C or H. The density is an input. So fast a quench leaves far more dangling bonds than a real film has, and the composition may really crystallise or unmix. VASP then calculated the cells in r²SCAN+rVV10 at one k-point, without spin. A learned potential proposes how the ions follow a strain or a field, and directions in which it slides are pinned. That can leave one cell's modulus a fifth too high. The moduli are Voigt's averages, an upper bound. Neighbours are counted within 0.4 Å of the sum of their covalent radii but not across four-membered rings, and their means are over the atoms other than hydrogen. The mean bond length averages each kind of bond's median, and leaves out bonds to hydrogen. The formation energy is from the elements' crystals and molecules, with no correction. The electrons' responses are plain r²SCAN's. The spectrum is of independent electrons on a finer mesh, with the empty bands raised by HSE06's shift. The index is at 633 nm, from ε∞ in a finite field, with that spectrum's dispersion.", "check_against_measurements": {"summary": "Against measurements on deposited films, at their measured densities, this method's mean error, and its root-mean-square error in a change, were: Young's modulus 15% high and 31% (9 cases, and 4 with no value); index 31% high and 76% (10 cases, and 7 with no value); dielectric constant κ 4% low and 23% (13 cases, and 1 with no value). Over amorphous materials of all sorts, they were 1% high and 2% for 50 bond lengths, and 1% high and 13% for 53 coordination numbers. The index did no better than predicting no change. No formation energy or thermal conductivity was compared.", "properties": {"Young's modulus": {"bar": "missed, with an error in a change of 31%, against a bar of 22% and 143% for predicting no change", "least_change_taken_as_resolved": "37%"}, "dielectric constant κ": {"bar": "missed, with an error in a change of 23%, against a bar of 15% and 40% for predicting no change", "least_change_taken_as_resolved": "27%"}, "mean bond length": {"bar": "missed, with an error in a change of 2.7% among films, against a bar of 2% and 22% for predicting no change", "least_change_taken_as_resolved": "4%"}, "mean coordination number": {"bar": "missed, with an error in a change of 13% (15% among films), against a bar of 10% and 69% for predicting no change", "least_change_taken_as_resolved": "17%"}}, "failed": {"refractive index": "an error in a change of 76%, against a bar of 3.5% and 18% for predicting no change"}}, "atoms_in_the_cell": {"H": 64, "Si": 82}, "density_g_per_cm3": 1.948, "youngs_modulus_gpa": 73.136, "mean_coordination": 4.0, "mean_bond_length_angstrom": 2.333, "formation_energy_ev_per_atom": 0.176, "pressure_gpa": 2.582, "bulk_modulus_gpa": 49.184, "shear_modulus_gpa": 29.204, "failures": [], "structure_from_the_learned_potential": {"cubic_cell_side_angstrom": 12.637, "positions_angstrom": {"H": [[6.728, 6.441, 1.296], [5.93, 4.285, 1.606], [5.569, 0.89, 10.19], [6.152, 11.402, 1.801], [0.685, 2.782, 5.902], [7.289, 8.565, 1.069], [10.444, 1.856, 11.22], [4.93, 4.081, 12.123], [5.254, 4.209, 7.172], [4.874, 6.027, 0.772], [10.26, 9.342, 9.475], [11.849, 3.898, 1.292], [7.857, 4.452, 1.975], [4.074, 6.019, 6.321], [11.792, 1.703, 2.211], [0.078, 6.197, 12.265], [0.71, 1.153, 9.762], [9.833, 7.994, 1.218], [5.925, 8.715, 2.637], [5.986, 11.638, 4.263], [4.143, 11.657, 2.978], [12.572, 3.944, 4.423], [12.236, 4.622, 7.502], [3.38, 7.343, 2.942], [10.22, 2.875, 4.578], [5.259, 0.972, 3.305], [4.166, 7.566, 4.866], [9.654, 9.395, 11.766], [1.404, 12.308, 6.291], [3.926, 2.282, 10.146], [8.613, 10.723, 10.226], [7.085, 0.414, 0.492], [4.091, 5.523, 3.803], [11.982, 0.431, 11.545], [11.691, 11.686, 9.515], [2.802, 9.662, 3.399], [9.777, 4.126, 6.371], [10.846, 11.389, 11.231], [10.289, 1.893, 6.926], [9.554, 0.147, 9.634], [10.636, 7.974, 5.518], [7.211, 4.818, 12.443], [1.154, 4.374, 0.642], [8.488, 2.052, 9.847], [11.405, 1.348, 4.937], [10.508, 5.67, 5.306], [0.574, 2.351, 12.313], [0.166, 9.649, 10.006], [4.738, 1.969, 7.928], [1.728, 11.555, 4.28], [6.649, 2.454, 12.21], [10.465, 12.495, 7.588], [8.92, 10.214, 1.9], [3.341, 3.455, 4.747], [11.161, 8.684, 7.509], [7.636, 10.384, 12.281], [8.879, 3.35, 12.165], [9.398, 4.768, 3.612], [1.393, 2.099, 3.547], [8.885, 5.947, 6.978], [10.552, 9.033, 3.373], [1.784, 4.85, 3.179], [11.764, 3.56, 11.663], [11.248, 1.047, 8.654]], "Si": [[5.546, 10.355, 9.422], [3.912, 10.282, 6.211], [2.194, 11.756, 9.068], [7.297, 2.185, 5.758], [9.68, 11.424, 1.444], [7.449, 6.021, 6.107], [11.999, 3.778, 10.218], [5.449, 3.109, 2.354], [0.438, 8.178, 1.88], [8.455, 0.193, 12.598], [12.613, 9.161, 12.491], [10.944, 2.779, 1.645], [0.588, 0.872, 12.211], [4.408, 12.529, 6.101], [6.342, 3.832, 11.767], [2.537, 4.141, 8.23], [10.668, 0.116, 4.569], [0.938, 6.689, 5.736], [6.199, 6.494, 9.553], [4.42, 3.012, 8.935], [4.538, 4.171, 4.214], [6.729, 8.855, 3.881], [8.654, 0.088, 3.307], [11.718, 6.448, 2.641], [8.442, 3.303, 9.048], [1.507, 4.649, 10.253], [9.922, 6.368, 11.486], [11.868, 9.911, 7.063], [8.024, 7.508, 10.79], [10.68, 10.338, 12.255], [4.021, 0.347, 3.838], [7.35, 11.041, 4.287], [9.49, 3.313, 3.371], [6.273, 7.515, 7.37], [3.565, 6.215, 0.091], [6.354, 4.175, 9.51], [2.258, 1.294, 2.64], [10.244, 11.521, 6.499], [9.69, 2.142, 12.452], [6.084, 4.152, 5.944], [3.466, 9.928, 8.432], [3.576, 2.39, 1.016], [11.684, 11.705, 2.77], [3.653, 9.696, 0.669], [2.807, 7.712, 8.909], [2.373, 0.436, 7.142], [9.142, 8.472, 9.03], [8.407, 12.181, 10.345], [10.002, 6.486, 8.1], [1.258, 2.469, 7.235], [4.35, 0.558, 12.401], [12.136, 7.218, 11.332], [7.476, 2.114, 3.377], [2.239, 10.209, 4.664], [7.118, 8.996, 12.308], [9.918, 6.497, 1.141], [7.316, 9.469, 8.021], [11.971, 9.514, 3.394], [0.911, 12.355, 1.552], [2.421, 12.449, 11.283], [0.542, 5.195, 3.911], [1.718, 10.711, 0.02], [0.11, 10.774, 9.036], [0.774, 6.748, 9.488], [12.213, 6.12, 7.535], [0.452, 8.974, 5.336], [12.396, 1.927, 8.928], [10.006, 4.852, 9.764], [4.746, 11.592, 1.354], [2.824, 6.184, 7.094], [10.35, 6.926, 4.511], [2.763, 7.773, 1.663], [7.922, 11.139, 6.516], [5.142, 8.453, 5.553], [6.338, 12.575, 9.337], [4.252, 7.18, 10.678], [5.012, 9.23, 11.456], [8.069, 6.975, 4.093], [9.19, 2.872, 6.887], [6.536, 0.345, 7.015], [2.407, 4.22, 12.489], [7.883, 5.919, 2.05]]}}, "structure_relaxed_by_dft": {"cubic_cell_side_angstrom": 12.637, "positions_angstrom": {"H": [[6.718, 6.448, 1.276], [5.832, 4.386, 1.756], [5.566, 0.986, 10.05], [6.132, 11.442, 1.829], [0.727, 2.811, 5.901], [7.282, 8.529, 1.066], [10.49, 1.864, 11.22], [4.925, 4.082, 12.13], [5.308, 4.33, 7.269], [4.91, 6.082, 0.759], [10.292, 9.38, 9.557], [11.908, 3.86, 1.334], [7.839, 4.424, 1.991], [4.092, 6.023, 6.325], [11.711, 1.633, 2.206], [0.035, 6.165, 12.256], [0.742, 1.191, 9.779], [9.831, 7.997, 1.244], [5.876, 8.672, 2.627], [5.939, 11.584, 4.292], [4.114, 11.578, 3.003], [12.522, 3.939, 4.464], [12.219, 4.615, 7.473], [3.38, 7.289, 2.93], [10.283, 2.929, 4.585], [5.26, 0.934, 3.247], [4.155, 7.567, 4.894], [9.669, 9.248, 11.808], [1.403, 12.293, 6.276], [3.881, 2.25, 10.093], [8.54, 10.731, 10.252], [7.106, 0.475, 0.548], [3.936, 5.406, 3.887], [11.931, 0.335, 11.565], [11.707, 11.71, 9.507], [2.838, 9.614, 3.388], [9.739, 4.209, 6.366], [10.793, 11.243, 11.14], [10.339, 1.951, 6.886], [9.564, 0.135, 9.635], [10.611, 8.017, 5.528], [7.195, 4.848, 12.46], [1.186, 4.376, 0.675], [8.534, 2.05, 9.849], [11.409, 1.348, 4.929], [10.529, 5.69, 5.306], [0.523, 2.306, 12.282], [0.188, 9.633, 9.963], [4.77, 2.005, 7.863], [1.766, 11.558, 4.232], [6.676, 2.465, 12.262], [10.444, 12.529, 7.59], [8.904, 10.224, 1.904], [3.281, 3.286, 4.867], [11.161, 8.714, 7.523], [7.642, 10.399, 12.303], [8.894, 3.372, 12.135], [9.387, 4.804, 3.597], [1.398, 2.102, 3.557], [8.901, 6.024, 7.048], [10.539, 9.044, 3.369], [1.763, 4.779, 3.179], [11.794, 3.551, 11.672], [11.268, 1.052, 8.639]], "Si": [[5.553, 10.374, 9.407], [3.938, 10.292, 6.183], [2.212, 11.767, 9.062], [7.306, 2.224, 5.791], [9.678, 11.418, 1.429], [7.402, 6.021, 6.045], [12.023, 3.792, 10.229], [5.424, 3.119, 2.412], [0.428, 8.175, 1.864], [8.456, 0.211, 12.624], [12.628, 9.164, 12.468], [10.938, 2.775, 1.644], [0.544, 0.824, 12.197], [4.418, 12.542, 6.069], [6.345, 3.832, 11.797], [2.561, 4.156, 8.228], [10.65, 0.131, 4.546], [0.945, 6.691, 5.713], [6.215, 6.48, 9.555], [4.437, 3.002, 8.914], [4.431, 4.067, 4.303], [6.732, 8.84, 3.839], [8.606, 0.111, 3.321], [11.712, 6.444, 2.633], [8.477, 3.307, 9.058], [1.535, 4.656, 10.255], [9.928, 6.388, 11.494], [11.874, 9.931, 7.049], [8.029, 7.519, 10.786], [10.64, 10.281, 12.255], [4.008, 0.321, 3.785], [7.327, 11.033, 4.274], [9.508, 3.342, 3.395], [6.295, 7.516, 7.38], [3.587, 6.225, 0.079], [6.374, 4.15, 9.525], [2.24, 1.307, 2.608], [10.252, 11.549, 6.491], [9.696, 2.156, 12.431], [6.031, 4.17, 5.979], [3.472, 9.934, 8.404], [3.595, 2.371, 1.001], [11.666, 11.702, 2.745], [3.68, 9.675, 0.682], [2.809, 7.728, 8.895], [2.382, 0.429, 7.12], [9.183, 8.515, 9.06], [8.393, 12.205, 10.354], [10.017, 6.526, 8.119], [1.281, 2.472, 7.237], [4.371, 0.557, 12.354], [12.149, 7.225, 11.321], [7.474, 2.158, 3.43], [2.264, 10.206, 4.63], [7.132, 9.007, 12.315], [9.908, 6.493, 1.148], [7.345, 9.473, 8.034], [11.97, 9.513, 3.381], [0.912, 12.336, 1.553], [2.401, 12.431, 11.29], [0.521, 5.161, 3.904], [1.746, 10.689, 0.029], [0.119, 10.787, 9.02], [0.784, 6.747, 9.489], [12.219, 6.115, 7.523], [0.462, 8.985, 5.321], [12.413, 1.94, 8.931], [10.032, 4.872, 9.781], [4.727, 11.61, 1.357], [2.832, 6.194, 7.081], [10.372, 6.955, 4.517], [2.756, 7.762, 1.663], [7.941, 11.119, 6.489], [5.165, 8.452, 5.547], [6.346, 12.61, 9.301], [4.261, 7.179, 10.657], [5.025, 9.229, 11.449], [8.096, 6.97, 4.055], [9.222, 2.921, 6.881], [6.554, 0.341, 6.978], [2.43, 4.218, 12.498], [7.869, 5.896, 2.026]]}}, "run_times": ["melt and quenches on learned NEPs in LAMMPS, and an anneal on PET-MAD-S 1.6, 6 runs (145 to 146 atoms): 4,801 to 4,874 s each on 4 vCPUs (Intel Xeon).", "r²SCAN+rVV10 relaxation in VASP, 6 runs (145 to 146 atoms): 405 to 1,165 s each on 16 vCPUs (AMD EPYC).", "r²SCAN response to a field in VASP, 2 runs (145 atoms): 696 to 1,227 s each on 16 vCPUs (AMD EPYC).", "r²SCAN+rVV10 force constants in VASP, 2 runs (145 atoms): 486 to 508 s each on 16 vCPUs (AMD EPYC, Intel Xeon).", "r²SCAN+rVV10 elastic constants in VASP, 6 runs (145 to 146 atoms): 498 to 914 s each on 16 vCPUs (AMD EPYC, Intel Xeon).", "HSE06 levels in VASP, 4 runs (145 to 146 atoms): 64 to 90 s each on 16 vCPUs (AMD EPYC, Intel Xeon).", "r²SCAN optical spectrum in VASP, 4 runs (145 to 146 atoms): 202 to 417 s each on 16 vCPUs (AMD EPYC, Intel Xeon).", "r²SCAN response to a field in VASP, with no result, 2 runs: 47 to 49 s each on 16 vCPUs (AMD EPYC)."]}